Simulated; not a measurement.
{"formula": "SrNiCr2O8", "space_group": "R-3", "property": "electric field gradients and quadrupole couplings", "method": {"name": "r²SCAN+U (U = 2.4 eV on Ni and 1 eV on Cr)", "program": "our DFT code", "known_error": "In our tests on 74 crystals, none a known magnet or with a U, 83 quadrupole couplings lay typically 10% from the measured ones, but small ones can be far off, and in four salts with nearly degenerate d orbitals Fe's Mössbauer splittings were mostly 1.6 to 3 times too large."}, "notes": ["The gradients are for atoms at rest. Vzz is the tensor's principal value of largest size. A coupling is the size of eQVzz/h, for the isotope's tabulated quadrupole moment Q (Stone, IAEA, INDC(NDS)-0833, 2021). A site's number counts its element's sites in the structure's order.", "The gradient at Ni is less sure than the known error says. In our repeats of gradients over 0.3 × 10²¹ V/m² that passed our other checks, our DFT code's and VASP's sizes differed by over a quarter at 17 of 48 sites of Ni and 12 of 44 of Ir, against 4% of all others.", "The gradients are those of the magnetic state, whose order, uneven filling of the orbitals or slight distortion can give a site a gradient or an asymmetry that the structure's symmetry forbids. Where it makes a site's atoms differ, the largest is given. An NQR line leaves out the hyperfine field of that order, which would split it.", "The remaining notes are on the crystal's structure and ground state.", "In our tests on oxides of divalent Mn or Ni, the gap in r²SCAN with a U was mostly too narrow, by up to 1.8 eV.", "r²SCAN+U can choose the wrong magnetic order, or give one to a crystal that really has none."], "caution": "The crystal's structure or ground state is in some doubt; see the notes after the results.", "values": {"sites": {"Sr": {"Vzz_1e21_V_per_m2": -0.123, "asymmetry": 0.0, "isotope": "87Sr", "quadrupole_coupling_size_MHz": 0.91, "highest_NQR_line_MHz": 0.152}, "Ni": {"Vzz_1e21_V_per_m2": 0.069, "asymmetry": 0.0, "isotope": "61Ni", "quadrupole_coupling_size_MHz": 0.27, "highest_NQR_line_MHz": 0.135}, "Cr": {"Vzz_1e21_V_per_m2": 2.67, "asymmetry": 0.0, "isotope": "53Cr", "quadrupole_coupling_size_MHz": 9.69, "highest_NQR_line_MHz": 4.85}, "O1": {"Vzz_1e21_V_per_m2": 3.14, "asymmetry": 0.0, "Vzz_axis": "along c (towards a neighbouring Cr)", "isotope": "17O", "quadrupole_coupling_size_MHz": 1.95, "highest_NQR_line_MHz": 0.584}, "O2": {"Vzz_1e21_V_per_m2": 3.6, "asymmetry": 0.43, "Vzz_axis": "at 16° to its shortest bond (to Cr)", "isotope": "17O", "quadrupole_coupling_size_MHz": 2.23, "highest_NQR_line_MHz": 0.647}}}, "structure": {"cell": {"a": 4.917, "c": 21.141}, "sites": [["Sr", "3a", 0, 0, 0], ["Ni", "3b", 0, 0, 0.5], ["Cr", "6c", 0, 0, 0.2458], ["O", "6c", 0, 0, 0.3233], ["O", "18f", 0.0095, 0.3504, 0.8903]], "relaxed_in": "r²SCAN+U (U = 2.4 eV on Ni and 1 eV on Cr)", "starting_structure": "a calculated one from the Alexandria database"}, "ground_state": {"method": "r²SCAN+U", "program": "our DFT code", "energy_above_hull_meV_per_atom": 57, "magnetic_order": "ferromagnetic", "kind_of_order_is_decided_in_this_method": false}, "notes_on_the_results": {"notes": ["By Löwdin's projections, O1's p orbital along the axis of Vzz holds 1.49 electrons, and the two across it 1.61 each on average; O2's p orbital along the axis of Vzz holds 1.53 electrons, and the two across it 1.62 each on average. These counts move charge from anions to cations, so they compare only between sites with like neighbours, and to about 0.03 electron. In our tests an imbalance of under 0.2 electron followed the gradient poorly.", "The remaining notes are on the crystal's structure and ground state.", "The magnetic order is undecided, since the lowest states are too close to rank with confidence."]}, "run_times": {"this_property": ["Our DFT code, r²SCAN+U single point with electric field gradients (12 atoms, 256 k-points, spin-polarised): 16 s on 16 vCPUs (AMD EPYC).", "Our DFT code, r²SCAN+U single point (12 atoms, 256 k-points, spin-polarised): 14 s on 16 vCPUs (AMD EPYC).", "Together these used 8.0 vCPU-minutes."]}}